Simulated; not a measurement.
{"formula": "CeB6", "space_group": "Pm-3m", "property": "relaxed structure and ground state", "method": {"name": "MS2", "program": "VASP 6.6.1", "in_general": "The crystal is relaxed with density functional theory in VASP, a plane-wave PAW code, using MS2, a meta-GGA functional, with spin. DFT starts from a learned potential's guess (PET-MAD or PET-OMat) where that lies near the starting structure, and from the starting structure too where the guess goes far. A few collinear magnetic orders are tried wherever a moment survives, and the relaxation keeps the starting symmetry unless such an order lowers it. All this is at 0 K, for perfectly ordered crystals, without zero-point energy, spin–orbit coupling, a Hubbard U or long-range dispersion forces. VASP gives the energies, forces and stresses, and our own optimiser moves the atoms and the cell, with the stress corrected for the finite cutoff. In our tests, runs on one structure settled in states up to 0.17 eV per atom apart, and volumes were up to 8% too small.", "caveats": ["In our tests on magnetic metals, MS2's runs in VASP on one structure settled in states up to 0.17 eV per atom apart."]}, "notes": ["Ce's 4f electrons are in the valence. Functionals often place such levels poorly, and we haven't tested MS2 on them."], "caution": "Some of these results are doubtful; see the notes after them.", "values": {"volume_Å3_per_atom": 9.95, "density_g_per_cm3": 4.89, "formation_energy_eV_per_atom": -0.527, "band_gap_eV": 0.0, "magnetic_order": "antiferromagnetic", "net_spin_moment_μB_per_formula_unit": 0.0, "largest_atomic_spin_moment_μB": 0.99}, "structure": {"cell": {"a": 4.114}, "sites": [["Ce", "1a", 0, 0, 0], ["B", "6f", 0.1993, 0.5, 0.5]], "relaxed_in": "MS2", "starting_structure": "a measured one from the Crystallography Open Database", "before_relaxation": {"space_group": "Pm-3m", "cell": {"a": 4.141}, "sites": [["Ce", "1a", 0, 0, 0], ["B", "6f", 0.2011, 0.5, 0.5]]}}, "measured": ["Measured at 298 K: a = 4.141 Å (Tanaka and Ōnuki, Acta Crystallographica B, 2002; COD 2103136). The relaxed volume is 1.9% smaller. In the measured cell, the relaxed fractional coordinates put every atom within 0.01 Å of its measured place."], "notes_on_the_results": {"notes": ["Relaxed CeB₆: space group Pm-3m, 7 atoms in the primitive cell, 9.95 Å³ per atom, 4.89 g/cm³", "Neighbours: Ce has 24 B at 3.02 Å. B has 5 B (1 at 1.64 and 4 at 1.75 Å) and 4 Ce at 3.02 Å.", "Formation energy: −0.527 eV per atom, from fcc Ce (space group Fm-3m) and α-rhombohedral B (space group R-3m).", "Magnetism: undecided, since the states that were compared may fill their orbitals differently. The results here are for the one that ends lowest, which is antiferromagnetic, with no net moment. Spins are opposed in 2/3 of the Ce–Ce pairs at 4.11 Å and in 2/3 at 5.82 Å. The spins form alternating (110) layers, 2.9 Å apart. The moments within atomic spheres, whose radii are about 0.4 of each atom's shortest bond and so grow with it, are Ce ±0.99 μB.", "This is the lowest state found from five collinear starts. On the structure relaxed from parallel spins, rougher runs with fewer k-points give the states these energies in meV per Ce, by the share of Ce–Ce pairs that are opposed: this order (2/3 at 4.10 Å), −235; 1/3 at 4.10 Å, −101; all at 4.10 Å, −61; parallel, 0. With each relaxed and with the full k-points, this state lies 243 meV per Ce below parallel spins. The list leaves out the state without moments, which lies at +69.", "In our runs on such 4f spins, the parallel order and the best opposed one mostly lie within a few meV, so a difference this large probably comes from another filling of the 4f orbitals. It isn't counted as a coupling of the spins, and the order is in doubt.", "Band gap (MS2): none, as the valence and conduction bands overlap, by at least 0.58 eV. The density of states at the Fermi level, averaged over about 0.1 eV, is 0.21 per eV per atom."], "on_the_method": {"caveats": ["In our runs on such 4f spins, the parallel order and the best opposed one mostly lie within a few meV, so a difference this large probably comes from another filling of the 4f orbitals. It isn't counted as a coupling of the spins, and the order is in doubt."]}}, "run_times": {"this_calculation": ["VASP, MS2 single point, 9 runs: from 32 s (7 atoms, 5×5×5 k-mesh, spin-polarised, light settings) to 8.6 min (14 atoms, 250 k-points, spin-polarised, light settings) on 4 vCPUs (AMD EPYC), summing to 33 min.", "The learned potential PET-OMat, finite-difference Hessian to precondition DFT's relaxation, 2 runs: 8 s (7 atoms) and 9 s (14 atoms) on 4 vCPUs (AMD EPYC).", "VASP, MS2 relaxation (7 atoms, 250 k-points, spin-polarised, 3 steps): 2.2 min on 4 vCPUs (AMD EPYC).", "VASP, MS2 relaxation (14 atoms, 144 k-points, spin-polarised, 3 steps): 18 min on 16 vCPUs (AMD EPYC).", "VASP, MS2 single point with band energies (14 atoms, 320 k-points, bands at 411 k-points, spin-polarised): 15 min on 16 vCPUs (AMD EPYC).", "Together these used 11 vCPU-hours."]}}